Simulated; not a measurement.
{"formula": "NiPtSi2", "space_group": "P2_1/m", "property": "dilute substitutional solute", "of": {"solute": "Ir"}, "method": {"name": "r²SCAN supercell, relaxed in a fixed cell and corrected for its strain", "program": "dft", "known_error": "In pure non-magnetic metals, plain r²SCAN missed 22 measured heats of solution by 0.13 eV on average and up to 0.5, 32 changes of volume by 0.6 Å³ and up to 3.8, with transition metals' the worst, and 18 bindings with a vacancy by 0.07 eV and up to 0.2, and all three heats at saturation were 0.3 to 0.7 eV too high; no compound was checked."}, "notes": ["One atom of Ir took the place of one of Ni or Pt or Si in a supercell of 64 atoms that repeats every 10.5 Å, and the atoms were relaxed in the fixed cell. Each of four unlike sites was calculated.", "No site between the atoms was calculated. Each relaxation kept its starting symmetry, so a lower form with less would have been missed. Zero-point motion and the entropy of vibrations are left out.", "An element's sites are numbered in the order in which the structure lists them.", "The values leave out spin–orbit coupling."], "values": {"replaces": "Ni", "heat_of_solution_from_its_element_eV": -1.65, "chemical_potential_of_the_replaced_atom_for_that_heat_from_its_element_eV": -0.9, "heat_of_solution_at_saturation_eV": 0.0, "change_of_volume_Å3_per_solute_atom": 4.2}, "structure": {"cell": {"a": 5.298, "b": 3.489, "c": 5.858, "beta": 90.32}, "sites": [["Ni", "2e", 0.0045, 0.25, 0.3078], ["Pt", "2e", 0.5011, 0.25, 0.1994], ["Si", "2e", 0.1608, 0.25, 0.918], ["Si", "2e", 0.7023, 0.25, 0.5812]], "relaxed_in": "r²SCAN", "starting_structure": "an ordered model of a disordered alloy, made by putting other elements into a structure from the Materials Project or the Crystallography Open Database and relaxing it with the learned potential PET-OMat"}, "ground_state": {"method": "r²SCAN", "program": "dft", "energy_above_hull_meV_per_atom": 0, "magnetic_order": "none"}, "notes_on_the_results": {"notes": ["Its heat of solution on Ni is −1.65 eV, counted from fcc Ir (space group Fm-3m), so dissolving it gives off heat. That is for the growth of the host that favours the solute most, with a chemical potential, counted from the element at 0 K, of −0.90 eV for Ni, in equilibrium with solid PtSi from the Materials Project and solid NiSi₂ from the Materials Project. It would be −1.51 eV on Pt, 0.98 eV on Si1 and 1.92 eV on Si2, in the growth that favours each. So those differences aren't site preferences. In a growth in which the host is poorest in Ni, the Ir prefers the site of Ni to that of Pt by 0.14 eV. In a growth in which the host is poorest in Pt, the Ir prefers the site of Ni to that of Pt by 0.14 eV. In a growth in which the host is poorest in Si, the Ir prefers the site of Ni to that of Pt by 0.14 eV. At saturation the heat on Ni is 0.00 eV, with chemical potentials, counted from the elements at 0 K, of −1.57 eV for Ir and −0.83 eV for Ni, in equilibrium with solid NiSi from the Materials Project and solid IrPt₃Si₄ (structure by analogy). That heat depends on how stable solid IrPt₃Si₄ really is, for which only a predicted structure was used. With little or no cost even then, it may dissolve far beyond the dilute limit, or form a compound that isn't listed.", "Relaxing moves the nearest atoms: 6 Si by 0.05 Å outwards on average; 1 Pt by 0.06 Å outwards. By the cell's stress and the host's bulk modulus, each atom of Ir would swell the crystal by 4.2 Å³, or 31% of a mean atom's volume. The Ir has next to no moment."]}, "run_times": {"this_property": ["Choice of a supercell: 3 s on 16 vCPUs (AMD EPYC).", "r²SCAN single point (8 atoms, 1,440 k-points): 24 s on 4 vCPUs (Intel Xeon 6975P-C).", "r²SCAN single point, 10 runs: from 10 s (8 atoms, 1,440 k-points) to 4.7 min (64 atoms, 180 k-points) on 16 vCPUs, summing to 25 min.", "r²SCAN relaxation in a fixed cell, 8 runs (64 atoms, 3×3×3 k-mesh): from 60 s (4 steps) to 2.4 min (5 steps) on 16 vCPUs, summing to 11 min.", "Together these used 9.7 vCPU-hours.", "Its runs, timed or not, include those on the perfect crystal, but not any shared ones behind its elements' energies and its competing phases."]}}